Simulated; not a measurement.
{"formula": "C20H13F3N2O2", "space_group": "P-1", "property": "orbital make-up of the electronic states", "method": {"name": "r²SCAN+rVV10, with Löwdin's projections of the states", "program": "our DFT code", "known_error": "In our tests on 61 crystals, our DFT code and VASP agreed within 0.05 eV on a centre and 1 point on a share nine times in ten, but another choice of orbitals often changes a share by 10 to 60% of itself, and typically moves a centre by 0.1 eV, or by 0.3 for an early metal's d and 0.7 for a metal's p."}, "notes": ["Our DFT code projects the states on free atoms' orbitals, made orthogonal by Löwdin's method, and our own script averages over energy, so counts and shares are approximate.", "A shell's centre is the mean energy of the middle 80% of its filled states, over all its element's atoms, and its marks are the means around their 10% and 90% points. Its count includes its share of the bonds, so a formally empty shell has one too.", "What a shell has below the lowest energy that is counted, as in the 2s bands of N, O and F, is left out, so its count can be short.", "Energies are from the valence-band top, and states are counted down to −12 eV. A shell may have gaps between its marks, so its centre is a mean and needn't be a level. Weight in a distant band can pull a mark far out, and the centre too.", "The shares of the highest filled and the lowest empty state are means over any states that are degenerate with them. Those within 0.3 eV can differ, since a flatter band nearby can outweigh that state.", "The rest of the states lies in shells that aren't named, such as most elements' outer s, or in no orbital, as between the atoms.", "The remaining notes are on the crystal's structure and ground state.", "In a crystal of molecules, the gap in r²SCAN+rVV10 was typically 35 to 45% narrower than by G₀W₀ in our tests."], "caution": "The crystal's structure or ground state is in some doubt; see the notes after the results.", "values": {"filled_shells": {"C 2p": {"electrons_per_atom": 2.7, "centre_eV": -4.91, "lower_mark_eV": -9.8, "upper_mark_eV": -1.2}, "H 1s": {"electrons_per_atom": 0.7, "centre_eV": -5.71, "lower_mark_eV": -9.8, "upper_mark_eV": -3.2}, "O 2p": {"electrons_per_atom": 4.5, "centre_eV": -3.33, "lower_mark_eV": -7.6, "upper_mark_eV": -0.6}, "N 2p": {"electrons_per_atom": 2.7, "centre_eV": -4.96, "lower_mark_eV": -9.3, "upper_mark_eV": -0.9}, "F 2p": {"electrons_per_atom": 5.1, "centre_eV": -6.36, "lower_mark_eV": -9.9, "upper_mark_eV": -4.6}}, "shares_within_0.3_eV_of_the_valence_band_top_percent": {"C 2p": 60, "O 2p": 22, "N 2p": 17, "the rest": 1}, "shares_within_0.3_eV_of_the_conduction_band_bottom_percent": {"C 2p": 66, "O 2p": 18, "N 2p": 11, "F 2p": 1, "the rest": 4}, "shares_of_the_highest_filled_state_percent": {"C 2p": 60, "O 2p": 22, "N 2p": 17, "the rest": 1}, "shares_of_the_lowest_empty_state_percent": {"C 2p": 64, "O 2p": 17, "N 2p": 14, "F 2p": 1, "the rest": 4}}, "structure": {"cell": {"a": 7.656, "b": 8.412, "c": 13.913, "alpha": 74.71, "beta": 82.96, "gamma": 66.66}, "sites": [["C", "2i", -0.0111, 0.3894, 0.3864], ["C", "2i", 0.0059, 0.3922, 0.2854], ["C", "2i", 0.053, 0.9498, 0.3393], ["C", "2i", 0.0953, 0.8476, 0.2693], ["C", "2i", 0.1508, 0.3299, 0.4425], ["C", "2i", 0.1831, 0.9134, 0.4114], ["C", "2i", 0.1852, 0.3345, 0.2405], ["C", "2i", 0.2368, 0.6756, 0.9517], ["C", "2i", 0.2395, 0.953, 0.9801], ["C", "2i", 0.2709, 0.7068, 0.2714], ["C", "2i", 0.2791, 0.1069, 0.9523], ["C", "2i", 0.2994, 0.8311, 0.9203], ["C", "2i", 0.3279, 0.2773, 0.396], ["C", "2i", 0.3606, 0.7709, 0.4139], ["C", "2i", 0.3491, 0.2786, 0.2947], ["C", "2i", 0.3846, 0.1374, 0.8662], ["C", "2i", 0.4011, 0.6679, 0.3431], ["C", "2i", 0.4085, 0.8603, 0.8332], ["C", "2i", 0.4526, 1.0122, 0.8086], ["C", "2i", 0.4646, 0.7472, 0.7596], ["H", "2i", -0.0084, 0.8767, 0.214], ["H", "2i", 0.0832, 0.9405, 0.6617], ["H", "2i", 0.1197, 0.5658, 0.7576], ["H", "2i", 0.1503, 0.5701, 0.5773], ["H", "2i", 0.1415, 0.3185, 0.522], ["H", "2i", 0.1487, 0.9948, 0.4644], ["H", "2i", 0.1618, 0.9279, 0.049], ["H", "2i", 0.1987, 0.3376, 0.1616], ["H", "2i", 0.2292, 0.2011, 0.9993], ["H", "2i", 0.3061, 0.6267, 0.217], ["H", "2i", 0.4167, 0.2565, 0.8442], ["H", "2i", 0.4629, 0.9659, 0.2582], ["H", "2i", 0.5369, 0.5576, 0.3454], ["O", "2i", 0.3644, 0.6739, 0.7453], ["O", "2i", 0.3682, 0.9274, 0.5661], ["N", "2i", 0.4887, 0.2864, 0.5221], ["N", "2i", 0.5023, 0.7945, 0.5452], ["F", "2i", 0.0786, 0.7076, 0.9037], ["F", "2i", 0.1899, 0.6453, 0.0499], ["F", "2i", 0.3676, 0.5202, 0.9372]], "relaxed_in": "r²SCAN+rVV10", "starting_structure": "a measured one from the Crystallography Open Database"}, "ground_state": {"method": "r²SCAN+rVV10", "program": "our DFT code", "energy_above_hull_meV_per_atom": 363, "magnetic_order": "none"}, "notes_on_the_results": {"notes": ["The remaining notes are on the crystal's structure and ground state.", "The crystal's relaxation moved far from the starting structure.", "Its volume ends 9% smaller and its cell's b ends 6% shorter than in the measured structure from which it began. The calculation leaves out thermal and zero-point expansion."]}, "run_times": {"this_property": ["Our DFT code, r²SCAN+rVV10 single point with density of states (80 atoms, 48 k-points, 320-point k-mesh for the density of states): 4.2 min on 16 vCPUs (AMD EPYC)."]}}